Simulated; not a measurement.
{"formula": "LiNiRhO4", "space_group": "Imma", "property": "band gap", "method": {"name": "HSE06, without phonons or spin–orbit coupling", "program": "The DFT code, with its own PAW data", "known_error": "In our tests on 44 magnetic insulators of 3d metals, HSE06 missed the measured gap, mostly an edge of absorption, by 0.7 eV on average, and was usually too wide."}, "notes": ["An atomic sphere holds only a third to three quarters of a 4d or 5d ion's spin.", "The remaining notes are on the crystal's structure and ground state.", "r²SCAN+U can choose the wrong magnetic order, or give one to a crystal that really has none."], "caution": "Some of these results are doubtful; see the notes after them.", "structure": {"cell": {"a": 5.725, "b": 5.991, "c": 8.427}, "sites": [["Li", "4e", 0, 0.25, 0.6358], ["Ni", "4c", 0.25, 0.25, 0.25], ["Rh", "4a", 0, 0, 0], ["O", "8h", 0, 0.0331, 0.2333], ["O", "8i", 0.2258, 0.25, 0.001]], "relaxed_in": "r²SCAN+U (U = 2.4 eV on Ni)", "starting_structure": "a calculated one from the Alexandria database"}, "values": {"band_gap_eV": 0.76, "gap_type": null, "least_direct_gap_eV": null, "sizes_of_the_largest_moments_within_atomic_spheres_μB": {"Ni": 1.07, "Rh": 0.66, "O": 0.11}}, "ground_state": {"method": "r²SCAN+U", "program": "dft", "energy_above_hull_meV_per_atom": 16, "band_gap_eV": 0.0, "magnetic_order": "ferrimagnetic"}, "notes_on_the_results": {"notes": ["The band edges were sought over the whole zone, but the least direct gap wasn't.", "HSE06's state is the lowest that the DFT code found in a search among other orbitals, spin states and valences, in the ground state's cell and magnetic order.", "It lies 8.0 meV per atom below the state that HSE06 reaches without a search, which over the whole zone has no gap, or one under 0.05 eV.", "Its electrons have less symmetry than the structure, which wasn't relaxed in that state.", "A distortion would probably widen the gap.", "The search can miss a lower state, and doesn't try orders of the charges or orbitals that need a larger cell.", "The gap is from a k-mesh of 125 points, and changes by under 1% on one of 343.", "HSE06 can hold up moments and open a false gap in a compound of a 4d or 5d metal that is really a metal, as many ruthenates and molybdates are.", "The structure was relaxed as a metal's, since r²SCAN+U leaves it no gap.", "The remaining notes are on the crystal's structure and ground state.", "The crystal comes out as a metal with its U, which suits insulators: a U favours moments, and an order of charges or orbitals that would open a gap can be missed.", "The ground state leaves out spin–orbit coupling, which is strong on Rh, and can change or remove the moments, and with them the order and any gap."]}, "run_times": {"this_property": ["HSE06 single point (14 atoms, 5×5×5 k-mesh, spin-polarised): 68 s on 16 vCPUs (Intel Xeon).", "HSE06 search for a lower state of the electrons (14 atoms, 5×5×5 k-mesh, spin-polarised): 19 min on 16 vCPUs (Intel Xeon).", "HSE06 single point with a search for the band edges (14 atoms, 5×5×5 k-mesh, spin-polarised): 41 s on 16 vCPUs (Intel Xeon).", "HSE06 single point with a search for the band edges, on a denser k-mesh (14 atoms, 7×7×7 k-mesh, spin-polarised): 3.0 min on 16 vCPUs (Intel Xeon).", "HSE06 single point, repeated for the band edges of the state without a search (14 atoms, 5×5×5 k-mesh, spin-polarised): 57 s on 16 vCPUs (Intel Xeon).", "HSE06 single point for the band edges of the state without a search (14 atoms, 5×5×5 k-mesh, spin-polarised): 49 s on 16 vCPUs (Intel Xeon).", "Together these used 6.8 vCPU-hours."]}}